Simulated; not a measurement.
{"formula": "Sr2Fe2Ge2C", "space_group": "C2/m", "property": "magnetic moments under pressure", "method": {"name": "r²SCAN, from cells of slightly less and more volume with the shape and atoms relaxed, at 0 K", "program": "dft", "known_error": "In our tests of r²SCAN on three strongly magnetic metals, the net moment's fall with pressure was within 12% of the measured one in two of them, but three times too small in YFe₂, and in 29 crystals whose d ln m/d ln V was 1 or more, another meta-GGA found no magnetic order in half, and typically differed by a factor of two in the rest."}, "notes": ["The remaining notes are on the crystal's structure and ground state.", "r²SCAN puts the magnetic metals Cr, Fe and Co too low in energy beside many of their compounds, so one that has been made can seem unstable, most of all where that element is among its competing phases.", "r²SCAN can give a metal moments that are too large, or that the real one lacks, and can choose the wrong order."], "caution": "Some of these results are doubtful; see the notes after them.", "values": {"log_moment_slope_with_log_volume": 0.43, "hydrostatic_bulk_modulus_GPa": 44.2}, "structure": {"cell": {"a": 11.362, "b": 4.176, "c": 7.376, "beta": 127.9}, "sites": [["Sr", "4i", 0.4419, 0, 0.6988], ["Fe", "4i", 0.1844, 0, 0.0801], ["Ge", "4i", 0.188, 0, 0.7553], ["C", "2a", 0, 0, 0]], "relaxed_in": "r²SCAN", "starting_structure": "a calculated one from the Alexandria database"}, "ground_state": {"method": "r²SCAN", "program": "dft", "energy_above_hull_meV_per_atom": 149, "magnetic_order": "antiferromagnetic"}, "notes_on_the_results": {"notes": ["With 2% less and more volume (steps of 0.02 in ln V), and the shape and atoms relaxed, in the same magnetic order, the pressure changes by +0.89 and −0.88 GPa, which is a bulk modulus of 44.2 GPa. Each 1% of volume changes a by 0.32%, b by 0.00% and c by 0.25%, and the angles too.", "The integral of the spin density's size, which is 0.76 μB per atom, changes by −0.57% when squeezed and by +1.13% when stretched, so d ln m/d ln V is 0.43.", "Its elastic constants give a hydrostatic bulk modulus of 41.7 GPa instead, so the modulus and any slopes are rough."]}, "run_times": {"this_property": ["r²SCAN relaxation in a fixed cell, 7 runs (7 atoms, 672 k-points, spin-polarised): from 36 s to 70 s (both of those: 4 steps) on 16 vCPUs (AMD EPYC), summing to 6.2 min."]}}